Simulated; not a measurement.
{"formula": "TbPt2Sn", "space_group": "P6_3/mmc", "property": "surface energy and work function", "of": {"face": "(0 0 0 1)", "terminations": ["Pt, with Sn at 0.80 Å beneath it as cut", "Tb, with Pt at 1.47 Å beneath it as cut"]}, "method": {"name": "r²SCAN on a slab", "program": "our DFT code", "known_error": "In our r²SCAN tests, work functions were 0.2 eV too low on average and up to 0.7 (37 faces of 16 crystals), and five elements' mean surface energies within 21% of measurement; compounds' are untested."}, "notes": ["The surface stress is rough: in our test on one face of a metal, it went from 0.8 to 1.9 N/m with the mesh and the thickness.", "The cut breaks 22.5 Tb–Pt (3.00 to 3.08 Å), 16.9 Tb–Sn (3.47 Å) and 5.6 Pt–Pt (2.94 Å) bonds per nm², for the two new faces together.", "The slab's two sides differ, so its energy and stress are their means, and any pair of numbers is in the order of the terminations.", "The slab is bare and stoichiometric. A learned potential (PET-OMat) chose its cut and starting positions, from which r²SCAN relaxed it, with its middle held. A reconstruction may have been missed, and no other thickness was tried.", "The values leave out spin–orbit coupling.", "The remaining notes are on the crystal's structure and ground state.", "Tb is calculated as trivalent, with its 4f electrons held in the core, so their moment and levels are left out. Its PAW file is pslibrary's, regenerated with an added f projector that was set by agreement with VASP.", "The ground state's values with spin–orbit coupling are our DFT code's without it, plus the changes that VASP finds in r²SCAN, since our DFT code can't add it with our PAW files that hold 4f electrons in the core."], "caution": "The crystal's structure or ground state is in some doubt; see the notes after the results.", "structure": {"cell": {"a": 4.529, "c": 9.1}, "sites": [["Tb", "2c", "1/3", "2/3", 0.25], ["Pt", "4f", "1/3", "2/3", 0.5885], ["Sn", "2a", 0, 0, 0]], "relaxed_in": "r²SCAN", "starting_structure": "a calculated one from the Materials Project", "slab": {"atoms": 16, "thickness_A": 18.2, "surface_cell": {"a": 4.53, "b": 4.53, "gamma": 120.0}}}, "values": {"mean_surface_energy_J_per_m2": 1.42, "work_function_eV": [4.56, 2.26], "mean_tensile_surface_stress_averaged_over_directions_N_per_m": 0.3, "outer_atoms_move_out_from_slab_middle_A": [{"Pt": -0.3}, {"Tb": -0.19}]}, "ground_state": {"method": "r²SCAN", "program": "our DFT code", "energy_above_hull_meV_per_atom": 0, "magnetic_order_without_4f_moments": "none"}, "notes_on_the_results": {"notes": ["Another cut of this face gives 1.37 J/m², as the mean of its two sides.", "The remaining notes are on the crystal's structure and ground state.", "Learned potentials relaxed some other structures of this formula and put them higher, and DFT didn't calculate them, so one may still be lower."]}, "run_times": {"this_property": ["The learned potential PET-OMat, first guess at the structure, which DFT may not use (8 atoms): 7 s on 4 vCPUs (AMD EPYC).", "The learned potential PET-OMat, screening and relaxations of candidate slabs, 3 runs (at most 112 atoms): from 25 s (1 face) to 3.9 min (13 faces) on 16 vCPUs (AMD EPYC), summing to 5.2 min.", "Our DFT code, r²SCAN relaxation in a fixed cell, 6 runs (cell with vacuum): from 18 s (16 atoms, 64 k-points, 5 steps) to 4.4 min (80 atoms, 16 k-points, 6 steps) on 16 vCPUs (AMD EPYC), summing to 10 min.", "Our DFT code, r²SCAN single point, 9 runs: from 17 s (16 atoms, 144 k-points, cell with vacuum) to 2.3 min (40 atoms, 48 k-points, cell with vacuum) on 16 vCPUs, summing to 11 min.", "Our DFT code, r²SCAN single point, 2 runs (8 atoms): 15 s (1,152 k-points) and 62 s (1,224 k-points) on 4 vCPUs (Intel Xeon).", "Together these used 7.0 vCPU-hours.", "These runs were for 6 cuts of its faces together."]}}